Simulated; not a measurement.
{"material": "amorphous SiO₂/largely crystalline HfO₂ with an oxide layer of 75% P and 25% Ta", "family": "dipole layers between amorphous silica and largely crystalline hafnia", "design": {"dopant": "Ta", "codopant": "P", "share": 75}, "added_cations_1e14_per_cm2": {"P": 5.44, "Ta": 1.81}, "method": "Learned potentials made this structure. NEP89 quenched the two films, and PET-MAD relaxed them, and then, with every mass set to 25 u, melted the middle of the stack at 5000 K, held it at 3200 K for 4.5 ps, cooled it to 1400 K in 9 ps and then to 100 K, and relaxed it. r²SCAN at 500 eV (PAW, Γ point, dipole correction) then relaxed it for up to 12 steps, towards 0.12 eV/Å. Atoms tagged 0 stayed where the potentials put them, and those tagged 2 moved as one body. The undoped stacks' and crystalline oxides' values were calculated beforehand in the DFT code, with the same PAW files. A threshold shift is the vacuum step of a blank, which is the same stack with a layer of HfO₂, less this stack's. In trials with P alone, no chain of bonds joined the silica to the hafnia in 3 of 16 cells. The shift of such a cell is that of two separate faces with the oxide between them, and not of a bonded gate stack.", "check_against_measurements": "This method missed its check: for six elements, differences between mean shifts were 0.32 V off, where 0.25 was allowed and predicting no change gives 0.44. That supports a large change's direction, and not its size. The other quantities are unchecked.", "limits": "There is no silicon channel, gate metal or fixed charge, and the layer was put at the interface by hand. The potentials have no explicit long-range electrostatics. PET-MAD's energies favour large dipoles more than r²SCAN's do, so it probably exaggerates differences between layers. The slab's free faces can set its gap. The melt's height is fixed by an assumed volume for each oxide, which the added thickness mostly repeats.", "note": "This is one small glass. Its step scatters from glass to glass by 0.6 to 1.2 V, depending on the layer, so only the mean of many is a prediction. A state's shares are as the DFT code divides it among the atoms, and another division would give other shares.", "zero_of_the_shifts": "The blank only adds HfO₂ to HfO₂, which should shift nothing, yet its vacuum step lies 0.26 ± 0.05 V from that of the stack with no layer, for an unknown cause. So the zero of these shifts is unsure by about that much, and those from the blank were mostly more negative than the measured ones.", "r2SCAN": {"vacuum_step_hafnia_less_silica_eV": -4.293, "slab_gap_eV": 1.42, "highest_filled_state_shares": {"O": 0.95, "Si": 0.05, "Hf": 0.0, "P": 0.0, "Ta": 0.0}, "lowest_empty_state_shares": {"O": 0.4, "Si": 0.0, "Hf": 0.49, "P": 0.0, "Ta": 0.11}, "threshold_shift_V": 2.904, "largest_force_left_eV_per_angstrom": 0.827, "dopants": {"P": {"effective_coordination_number": 3.84, "oxygen_bond_angstrom": 1.532, "share_of_its_oxygens_on_Si": 0.0, "share_of_its_oxygens_on_Hf": 0.62}, "Ta": {"effective_coordination_number": 4.49, "oxygen_bond_angstrom": 1.911, "share_of_its_oxygens_on_Si": 0.1, "share_of_its_oxygens_on_Hf": 0.5}}, "Si_O_Si_bridges": 48, "oxygens_on_one_Si": 1, "O_O_bonds": 0}, "structure_from_the_learned_potentials": {"cell_angstrom": [10.5, 10.5, 30.0], "elements": "O O O Si O O Si Si O O O O O O Si O O Si Si O O O Si O O Si Si Si Si O O O Si Si O O O O O O O O O Si O Si O O O O O O Si Si Si O Si O Si O Si O O Si O Si Si O O O O O O O Hf O O O Hf O O O Hf O O O O Hf Hf Hf O Hf Hf Hf O Hf Hf O Hf O Hf Hf O O O Hf Hf O O O O O Hf O O O Hf O O O Hf Hf O Hf O Hf Hf O O O O O O O O O Hf O O O O O O O O O O P Ta P O O P O Ta O O O O O O O O P O O O P P O O O", "tags": "0010101110110011100001100000111101010111100011001100110001111111000011002121222112111212221121211121112122122111121222122221211111122211222212121111111111111111111111111111", "positions_angstrom": [[1.993, 1.491, 8.748], [4.124, 2.274, 7.351], [1.941, 9.039, 12.26], [9.264, 4.665, 5.827], [8.815, 9.083, 10.065], [5.684, 2.677, 5.32], [4.802, 10.204, 9.405], [3.611, 3.858, 11.092], [8.095, 1.023, 10.062], [8.797, 4.752, 7.382], [7.236, 8.269, 12.038], [0.903, 5.699, 9.529], [2.145, 7.383, 7.811], [10.11, 0.345, 8.504], [6.221, 5.029, 10.488], [9.925, 8.177, 12.244], [3.544, 3.586, 9.501], [0.971, 0.713, 7.741], [4.201, 2.12, 5.746], [4.209, 0.537, 5.383], [8.827, 8.846, 5.837], [4.082, 2.459, 11.805], [8.675, 10.372, 9.1], [0.707, 1.694, 6.458], [6.186, 9.282, 5.816], [2.077, 8.446, 6.579], [9.853, 7.606, 6.146], [4.667, 9.713, 6.204], [5.47, 1.998, 11.08], [4.576, 8.184, 11.932], [7.608, 5.125, 11.437], [6.645, 4.767, 8.866], [0.854, 7.152, 8.776], [8.712, 3.975, 11.198], [7.365, 2.613, 7.451], [4.689, 5.027, 11.262], [4.688, 10.034, 7.793], [3.529, 9.989, 10.44], [1.4, 6.544, 11.952], [0.885, 8.236, 9.982], [3.78, 10.305, 13.312], [10.065, 7.369, 7.773], [2.804, 2.816, 5.172], [7.881, 3.848, 8.368], [6.309, 3.278, 10.701], [7.978, 1.208, 11.682], [1.689, 9.894, 7.183], [1.978, 3.761, 7.449], [10.111, 4.639, 11.634], [5.945, 9.213, 9.945], [3.549, 8.567, 5.903], [7.71, 10.076, 7.84], [3.49, 9.37, 11.955], [0.989, 5.233, 11.113], [2.926, 2.761, 8.318], [8.186, 3.61, 5.154], [1.425, 3.113, 6.064], [5.187, 1.232, 9.682], [8.641, 8.963, 11.686], [8.724, 10.449, 12.367], [5.951, 8.018, 11.06], [8.617, 2.617, 12.122], [6.391, 1.088, 12.073], [0.894, 8.02, 11.602], [9.304, 6.249, 5.41], [7.235, 2.443, 5.828], [7.643, 9.903, 6.229], [7.726, 0.898, 5.538], [8.856, 3.534, 9.626], [2.099, 4.145, 11.525], [0.268, 4.088, 5.494], [0.856, 7.983, 5.595], [8.317, 4.802, 24.794], [4.132, 8.256, 20.961], [1.773, 3.049, 24.418], [4.793, 2.938, 19.531], [8.315, 1.303, 24.789], [0.301, 10.05, 23.032], [9.688, 8.3, 23.319], [0.415, 3.116, 20.181], [1.47, 10.037, 19.087], [0.299, 3.052, 23.03], [2.363, 5.777, 17.719], [4.954, 7.745, 14.615], [9.539, 4.9, 21.284], [3.024, 10.057, 22.834], [6.479, 6.9, 19.937], [1.773, 10.05, 24.42], [1.774, 6.549, 24.413], [7.024, 6.55, 24.421], [3.542, 4.02, 17.438], [2.424, 3.156, 20.649], [4.44, 8.302, 23.316], [2.829, 10.0, 20.673], [3.068, 8.302, 24.786], [5.347, 8.321, 19.018], [2.769, 6.684, 20.668], [1.506, 8.328, 21.034], [7.02, 3.05, 24.418], [9.441, 10.184, 19.19], [8.766, 3.133, 20.64], [8.603, 2.145, 16.734], [0.625, 1.301, 24.846], [8.964, 2.491, 18.65], [3.068, 4.8, 24.784], [9.687, 1.3, 23.318], [0.337, 1.268, 19.307], [5.876, 8.304, 24.846], [5.549, 3.049, 23.028], [0.129, 1.165, 17.093], [2.098, 4.932, 19.652], [6.522, 4.892, 17.921], [0.224, 8.533, 19.374], [3.026, 6.552, 22.83], [1.736, 7.303, 18.789], [5.552, 6.552, 23.031], [4.435, 1.3, 23.318], [0.626, 4.803, 24.844], [4.072, 4.889, 21.215], [8.275, 10.051, 22.835], [7.023, 10.05, 24.418], [9.685, 4.801, 23.319], [8.318, 8.3, 24.792], [5.416, 4.892, 19.65], [0.627, 8.298, 24.844], [8.216, 6.342, 20.747], [8.197, 10.212, 20.753], [5.334, 7.529, 17.146], [6.384, 9.743, 20.212], [1.764, 1.222, 20.9], [4.096, 6.439, 19.036], [8.274, 6.55, 22.836], [0.302, 6.55, 23.024], [5.875, 4.8, 24.843], [9.542, 1.26, 21.188], [4.3, 1.07, 21.211], [4.438, 4.8, 23.314], [5.874, 1.3, 24.844], [3.021, 3.046, 22.831], [3.066, 1.302, 24.794], [7.133, 1.604, 20.537], [8.271, 3.054, 22.834], [9.174, 8.25, 20.95], [5.554, 10.051, 23.025], [4.234, 10.17, 19.061], [8.35, 6.077, 16.595], [6.076, 6.683, 10.24], [6.519, 0.042, 16.85], [3.525, 0.027, 15.156], [2.879, 2.683, 17.266], [6.296, 1.294, 17.79], [1.607, 3.022, 16.338], [4.867, 6.945, 15.819], [7.16, 4.502, 20.57], [5.478, 1.142, 19.709], [7.804, 0.456, 16.095], [9.231, 6.069, 18.967], [3.513, 6.249, 16.134], [1.625, 0.95, 14.949], [3.655, 1.618, 16.553], [6.029, 5.688, 15.599], [2.811, 9.167, 15.926], [0.33, 5.61, 17.065], [7.078, 5.092, 16.544], [9.858, 7.911, 17.509], [2.295, 2.21, 18.613], [5.396, 10.393, 15.835], [0.72, 1.794, 15.788], [9.613, 6.42, 17.522], [7.615, 3.768, 16.019], [9.972, 2.415, 15.189], [6.76, 9.359, 17.739]]}, "structure_after_r2SCAN": {"cell_angstrom": [10.5, 10.5, 30.0], "elements": "O O O Si O O Si Si O O O O O O Si O O Si Si O O O Si O O Si Si Si Si O O O Si Si O O O O O O O O O Si O Si O O O O O O Si Si Si O Si O Si O Si O O Si O Si Si O O O O O O O Hf O O O Hf O O O Hf O O O O Hf Hf Hf O Hf Hf Hf O Hf Hf O Hf O Hf Hf O O O Hf Hf O O O O O Hf O O O Hf O O O Hf Hf O Hf O Hf Hf O O O O O O O O O Hf O O O O O O O O O O P Ta P O O P O Ta O O O O O O O O P O O O P P O O O", "tags": "0010101110110011100001100000111101010111100011001100110001111111000011002121222112111212221121211121112122122111121222122221211111122211222212121111111111111111111111111111", "positions_angstrom": [[1.993, 1.491, 8.748], [4.124, 2.274, 7.351], [1.982, 9.006, 12.277], [9.264, 4.665, 5.827], [8.824, 9.107, 10.069], [5.684, 2.677, 5.32], [4.742, 10.159, 9.372], [3.634, 3.939, 11.107], [8.069, 1.03, 10.061], [8.797, 4.752, 7.382], [7.255, 8.229, 12.005], [0.935, 5.705, 9.559], [2.145, 7.383, 7.811], [10.11, 0.345, 8.504], [6.236, 5.059, 10.425], [9.92, 8.239, 12.286], [3.512, 3.555, 9.554], [0.971, 0.713, 7.741], [4.201, 2.12, 5.746], [4.209, 0.537, 5.383], [8.827, 8.846, 5.837], [4.172, 2.618, 11.945], [8.675, 10.387, 9.082], [0.707, 1.694, 6.458], [6.186, 9.282, 5.816], [2.077, 8.446, 6.579], [9.853, 7.606, 6.146], [4.667, 9.713, 6.204], [5.447, 2.038, 11.069], [4.546, 8.098, 11.852], [7.592, 5.098, 11.438], [6.664, 4.799, 8.831], [0.854, 7.152, 8.776], [8.719, 3.976, 11.181], [7.365, 2.613, 7.451], [4.722, 5.1, 11.214], [4.688, 10.034, 7.793], [3.392, 9.701, 10.166], [1.334, 6.549, 12.028], [0.856, 8.211, 10.014], [3.936, 10.553, 12.675], [10.065, 7.369, 7.773], [2.804, 2.816, 5.172], [7.881, 3.848, 8.368], [6.286, 3.277, 10.593], [7.963, 1.228, 11.666], [1.689, 9.894, 7.183], [1.978, 3.761, 7.449], [10.115, 4.636, 11.631], [5.951, 9.302, 10.008], [3.549, 8.567, 5.903], [7.71, 10.076, 7.84], [3.468, 9.297, 11.731], [0.992, 5.251, 11.13], [2.926, 2.761, 8.318], [8.186, 3.61, 5.154], [1.425, 3.113, 6.064], [4.962, 1.186, 9.801], [8.63, 8.989, 11.674], [8.67, 10.464, 12.38], [5.966, 8.023, 11.014], [8.62, 2.63, 12.139], [6.382, 1.176, 12.088], [0.876, 8.033, 11.624], [9.304, 6.249, 5.41], [7.235, 2.443, 5.828], [7.643, 9.903, 6.229], [7.726, 0.898, 5.538], [8.854, 3.521, 9.63], [2.14, 4.221, 11.612], [0.268, 4.088, 5.494], [0.856, 7.983, 5.595], [8.981, 5.814, 23.782], [4.81, 9.27, 20.01], [2.437, 4.061, 23.406], [5.488, 3.956, 18.634], [8.979, 2.315, 23.777], [0.966, 11.063, 22.02], [10.352, 9.312, 22.307], [1.136, 4.132, 19.12], [2.178, 11.054, 18.077], [0.964, 4.064, 22.018], [3.005, 6.762, 16.689], [5.665, 9.081, 14.011], [10.218, 5.91, 20.273], [3.688, 11.069, 21.822], [7.132, 7.901, 19.014], [2.438, 11.062, 23.408], [2.438, 7.561, 23.401], [7.688, 7.562, 23.409], [4.384, 5.104, 16.573], [3.195, 4.148, 19.598], [5.104, 9.314, 22.304], [3.51, 11.021, 19.67], [3.732, 9.314, 23.774], [6.05, 9.353, 18.095], [3.442, 7.683, 19.653], [2.186, 9.346, 20.015], [7.684, 4.062, 23.406], [10.154, 11.227, 18.167], [9.467, 4.154, 19.557], [9.432, 3.291, 15.618], [1.289, 2.313, 23.834], [9.629, 3.572, 17.571], [3.732, 5.812, 23.772], [10.352, 2.312, 22.306], [1.067, 2.299, 18.27], [6.541, 9.316, 23.834], [6.214, 4.061, 22.016], [0.92, 2.357, 16.121], [2.802, 5.92, 18.643], [7.244, 5.882, 16.859], [0.924, 9.563, 18.336], [3.69, 7.564, 21.818], [2.379, 8.252, 17.798], [6.216, 7.564, 22.02], [5.099, 2.312, 22.306], [1.291, 5.815, 23.832], [4.771, 5.922, 20.203], [8.94, 11.063, 21.823], [7.687, 11.063, 23.406], [10.35, 5.813, 22.307], [8.982, 9.312, 23.78], [6.092, 5.923, 18.56], [1.291, 9.31, 23.832], [8.9, 7.345, 19.715], [8.92, 11.236, 19.73], [6.218, 8.378, 16.343], [7.079, 10.774, 19.291], [2.45, 2.244, 19.892], [4.753, 7.499, 18.069], [8.938, 7.563, 21.824], [0.966, 7.562, 22.012], [6.54, 5.812, 23.831], [10.237, 2.293, 20.179], [4.952, 2.099, 20.236], [5.103, 5.812, 22.302], [6.538, 2.312, 23.832], [3.685, 4.058, 21.819], [3.73, 2.314, 23.782], [7.856, 2.615, 19.544], [8.936, 4.066, 21.822], [9.873, 9.267, 19.931], [6.218, 11.064, 22.013], [4.934, 11.177, 18.127], [9.014, 7.175, 15.55], [6.141, 6.716, 10.172], [7.25, 1.12, 15.928], [4.274, 0.876, 14.296], [3.766, 3.743, 16.298], [6.916, 2.321, 16.896], [2.494, 4.15, 15.382], [5.63, 8.03, 14.995], [7.854, 5.51, 19.481], [6.184, 2.159, 18.744], [8.586, 1.569, 15.281], [9.867, 7.119, 17.92], [4.244, 7.368, 15.237], [2.445, 1.954, 14.096], [4.534, 2.722, 15.556], [6.696, 6.777, 14.575], [3.612, 10.343, 15.489], [0.975, 6.619, 16.044], [7.78, 6.152, 15.478], [10.561, 8.953, 16.483], [3.122, 3.224, 17.616], [6.208, 11.509, 14.856], [1.592, 2.931, 14.818], [10.279, 7.47, 16.476], [8.35, 4.859, 14.919], [10.88, 3.568, 14.171], [7.448, 10.407, 16.797]]}, "run_times": ["melt and quench of 2 cells with the learned potential PET-MAD, 64 runs (172 atoms): 2,113 to 5,304 s each on 4 vCPUs (AMD EPYC, Intel Xeon).", "r²SCAN relaxation, 128 runs (172 atoms): 117 to 1,075 s each on 16 vCPUs (AMD EPYC, Intel Xeon).", "HSE06 single point, 4 runs (172 atoms): 440 to 732 s each on 16 vCPUs (AMD EPYC, Intel Xeon)."]}